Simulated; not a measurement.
{"formula": "Pt5Se4", "space_group": "P2_1/c", "property": "relaxed structure and ground state", "method": {"name": "OFR2", "program": "VASP 6.6.1", "in_general": "The crystal is relaxed with density functional theory in VASP, a plane-wave PAW code, using OFR2, a meta-GGA functional that takes the density's Laplacian in place of the orbitals' kinetic energy, with spin. DFT starts from a learned potential's guess (PET-MAD or PET-OMat) where that lies near the starting structure, and from the starting structure too where the guess goes far. A few collinear magnetic orders are tried wherever a moment survives, and the relaxation keeps the starting symmetry unless such an order lowers it. All this is at 0 K, for perfectly ordered crystals, without zero-point energy, spin–orbit coupling, a Hubbard U or long-range dispersion forces. VASP gives the energies, forces and stresses, and our own optimiser moves the atoms and the cell, with the stress corrected for the finite cutoff. In our tests 14 of 17 magnets with up to four atoms gave a result, for 4 to 38 core-hours each, and most larger ones hadn't after three hours on 16 CPUs. Its stress missed its energy's slope by enough to move the volumes of elemental H, Mn and Fe by 4 to 5%, and its forces on Zr were noisy by up to 0.08 eV/Å. Two elements that it doesn't take here converged in it to energies that seem too low by over 0.1 eV per atom, and a compound could do the same.", "caveats": ["In our tests this functional took one or more elements, which it isn't run on, to energies that seem too low by over 0.1 eV per atom. A compound could do the same."]}, "structure": {"cell": {"a": 6.562, "b": 4.645, "c": 11.147, "beta": 101.32}, "sites": [["Pt", "2a", 0, 0, 0], ["Pt", "4e", 0.2224, 0.1631, 0.6719], ["Pt", "4e", 0.3318, 0.667, 0.0023], ["Se", "4e", 0.0893, 0.1359, 0.3612], ["Se", "4e", 0.4848, 0.5369, 0.3553]], "relaxed_in": "OFR2", "starting_structure": "a measured one from the Crystallography Open Database", "before_relaxation": {"space_group": "P2_1/c", "cell": {"a": 6.577, "b": 4.61, "c": 11.122, "beta": 101.59}, "sites": [["Pt", "2a", 0, 0, 0], ["Pt", "4e", 0.223, 0.163, 0.674], ["Pt", "4e", 0.331, 0.67, 0.003], ["Se", "4e", 0.089, 0.132, 0.364], ["Se", "4e", 0.491, 0.532, 0.359]]}}, "values": {"volume_Å3_per_atom": 18.51, "density_g_per_cm3": 12.87, "formation_energy_eV_per_atom": -0.355, "band_gap_eV": 0.0, "magnetic_order": "none"}, "measured": ["Measured at an unlisted temperature: a = 6.577 Å, b = 4.610 Å, c = 11.122 Å and β = 101.59° (Matković and Schubert, Journal of the Less Common Metals, 1977; COD 9012387). The relaxed volume is 0.8% larger. In the measured cell, the relaxed fractional coordinates put every atom within 0.06 Å of its measured place."], "notes_on_the_results": {"notes": ["Relaxed Pt₅Se₄: space group P2_1/c, 18 atoms in the primitive cell, 18.51 Å³ per atom, 12.87 g/cm³", "Neighbours: Pt1 has 2 Se at 2.44 Å and 4 Pt at 2.67 Å. Pt2 has 4 Se (2 at 2.44, 1 at 2.57 and 1 at 2.61 Å) and 2 Pt at 2.64 and 2.67 Å [PtSe₄, with angles of 76 to 164°; 1 more Se at 3.40 Å]. Pt3 has 3 Se (1 at 2.45, 1 at 2.48 and 1 at 2.50 Å) and 3 Pt (1 at 2.64, 1 at 2.67 and 1 at 2.71 Å). Se1 has 4 Pt (2 at 2.44, 1 at 2.45 and 1 at 2.61 Å). Se2 has 4 Pt at 2.44 to 2.57 Å.", "Formation energy: −0.355 eV per atom, from fcc Pt (space group Fm-3m) and trigonal Se (space group P3_121).", "Magnetism: no moments. No lower state came from starting with parallel spins.", "Band gap (OFR2): none, so it is a metal. The density of states at the Fermi level, averaged over about 0.1 eV, is 0.32 per eV per atom."]}, "run_times": {"this_calculation": ["VASP, OFR2 single point, 4 runs (18 atoms): from 2.4 min (18 k-points, spin-polarised, light settings) to 7.3 min (150 k-points) on 16 vCPUs (AMD EPYC), summing to 19 min.", "The learned potential PET-OMat, finite-difference Hessian to precondition DFT's relaxation, 2 runs (18 atoms): 10 to 11 s each on 4 vCPUs.", "VASP, OFR2 relaxation, 2 runs (18 atoms): 7.2 min (72 k-points, 4 steps) and 7.8 min (150 k-points, 3 steps) on 32 vCPUs (AMD EPYC).", "VASP, OFR2 single point with band energies (18 atoms, 144 k-points, bands at 588 k-points): 33 min on 32 vCPUs (AMD EPYC).", "Together these used 31 vCPU-hours."]}}